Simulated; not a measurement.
{"formula": "PbIn2I6", "space_group": "R3", "property": "orbital make-up of the electronic states", "method": {"name": "r²SCAN+rVV10, with Löwdin's projections of the states", "program": "our DFT code", "known_error": "In our tests on 61 crystals, our DFT code and VASP agreed within 0.05 eV on a centre and 1 point on a share nine times in ten, but another choice of orbitals often changes a share by 10 to 60% of itself, and typically moves a centre by 0.1 eV, or by 0.3 for an early metal's d and 0.7 for a metal's p."}, "notes": ["Our DFT code projects the states on free atoms' orbitals, made orthogonal by Löwdin's method, and our own script averages over energy, so counts and shares are approximate.", "A shell's centre is the mean energy of the middle 80% of its filled states, over all its element's atoms, and its marks are the means around their 10% and 90% points. Its count includes its share of the bonds, so a formally empty shell has one too.", "Energies are from the valence-band top, and states are counted down to −17 eV. A shell may have gaps between its marks, so its centre is a mean and needn't be a level. Weight in a distant band can pull a mark far out, and the centre too.", "The shares of the highest filled and the lowest empty state are means over any states that are degenerate with them. Those within 0.3 eV can differ, since a flatter band nearby can outweigh that state.", "The rest of the states lies in shells that aren't named, such as most elements' outer s, or in no orbital, as between the atoms.", "These states are calculated without spin–orbit coupling, which would split I 5p, In 5p and Pb 6p."], "caution": "The crystal's structure or ground state is in some doubt; see the notes after the results.", "values": {"filled_shells": {"Pb 6s": {"electrons_per_atom": 2.0, "centre_eV": -7.67, "lower_mark_eV": -8.8, "upper_mark_eV": -3.0}, "Pb 6p": {"electrons_per_atom": 1.5, "centre_eV": null, "lower_mark_eV": null, "upper_mark_eV": -1.7}, "In 5s": {"electrons_per_atom": 1.5, "centre_eV": -3.71, "lower_mark_eV": -7.5, "upper_mark_eV": -0.2}, "In 5p": {"electrons_per_atom": 1.3, "centre_eV": null, "lower_mark_eV": null, "upper_mark_eV": -1.6}, "I 5p": {"electrons_per_atom": 5.2, "centre_eV": -2.0, "lower_mark_eV": -3.9, "upper_mark_eV": -0.9}}, "shares_within_0.3_eV_of_the_valence_band_top_percent": {"I 5p": 66, "In 5s": 31, "In 5p": 1, "the rest": 1}, "shares_within_0.3_eV_of_the_conduction_band_bottom_percent": {"I 5p": 44, "In 5s": 43, "Pb 6p": 4, "In 5p": 1, "the rest": 7}, "shares_of_the_highest_filled_state_percent": {"I 5p": 67, "In 5s": 32, "the rest": 1}, "shares_of_the_lowest_empty_state_percent": {"In 5s": 44, "I 5p": 44, "Pb 6p": 4, "Pb 6s": 1, "the rest": 7}}, "structure": {"cell": {"a": 7.955, "c": 20.086}, "sites": [["Pb", "3a", 0, 0, 0], ["In", "3a", 0, 0, 0.197], ["In", "3a", 0, 0, 0.4041], ["I", "9b", 0.0034, 0.6044, 0.9438], ["I", "9b", 0.0915, 0.3385, 0.7744]], "relaxed_in": "r²SCAN+rVV10", "starting_structure": "a calculated one from the Alexandria database"}, "ground_state": {"method": "r²SCAN+rVV10", "program": "our DFT code", "energy_above_hull_meV_per_atom": 46, "magnetic_order": "none"}, "notes_on_the_results": {"notes": ["Part of Pb 6p lies far down, among the s bands, which pull its lower mark down to −10.9 eV, and can pull its centre too, which comes out at −3.49 eV, so neither is given as a value.", "Part of In 5p lies far down, among the s bands, which pull its lower mark down to −12.4 eV, and can pull its centre too, which comes out at −5.09 eV, so neither is given as a value.", "The remaining notes are on the crystal's structure and ground state.", "Spin–orbit coupling narrows the gap in r²SCAN+rVV10 little, if at all. In our tests on such compounds of Pb, Bi or Po, that gap was typically 20 to 30% narrower than HSE06's, which may itself be too wide."]}, "run_times": {"this_property": ["Our DFT code, r²SCAN+rVV10 single point with density of states (9 atoms, 4×4×4 k-mesh, 9×9×9 k-mesh for the density of states): 60 s on 16 vCPUs (Intel Xeon)."]}}